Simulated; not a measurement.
{"film": "amorphous In–Ga oxide (In:Ga = 1:5)", "defect": "one H in an oxygen vacancy", "method": "Plane-wave PAW DFT in VASP 6.6.1, with the potentials In_d, Ga_d_GW, Zn, O and H, at 450 eV, in a periodic amorphous cell of about 72 metal atoms, made self-consistent at the one k-point (¼, ¼, ¼). Each run begins with a rough one in PBEsol, which in a charged cell gives a BRMIX warning, as it starts from neutral atoms. Every run is a single point at a structure that r²SCAN relaxed in our DFT code, in a cell that a learned potential had quenched. A defect's structure is a minimum from a search about one site. It needn't be the lowest there, nor its charge the stable one. The cell has one defect for about 100 O, and a uniform background cancels any charge. Its O are matched to the perfect film's by the least movement, which also names any vacant site, and a distance from the defect is from the nearest of that site and its H. r²SCAN and LAK are meta-GGAs, and HSE06 is a screened hybrid. A shift is a core electron's binding energy, as XPS sees it, less its element's mean in the perfect cell. An initial-state shift has no hole, and is that of the depth of r²SCAN's 1s level, for the metals too. A shift with the hole comes from the cost in total energy of taking an electron from one atom's O 1s, In 3d, Ga 2p or Zn 2p shell and out of the cell, while the valence electrons relax, without spin, and the atoms and the other core electrons are held. That cost less the 1s level's depth is set against its mean over eight O, or two atoms of that metal, drawn at random from the perfect cell, and the difference is added to the initial-state shift. A defect's cell is aligned with the perfect one on the levels of the half of the atoms that lie furthest from the defect. The atoms described are any hydroxyl's O, the nearest metal to any H on metal and, where electrons are trapped, the nearby metal or pair of metals whose spheres gain most s electrons in r²SCAN. Beside an H, those must also match the metals that hold the electrons in our DFT code. If that leaves no O or no metal, the most changed one is added, which is that within 4 Å whose 1s level the defect moves most, up or down. In, Ga and Zn count as bonded to O within 2.65, 2.35 and 2.5 Å, and to H within 2.45, 2.2 and 2.25, and H to O within 1.3.", "film's_making": "The film is modelled by 8 cubic, periodic and stoichiometric cells of 180 atoms, with no surface and no hydrogen of their own. A learned potential cooled each from a melt, at 10 K/ps from 1,900 to 700 K, at no pressure. r²SCAN relaxed the cells to zero pressure, though a cube keeps a shear stress of about 1 GPa, and aged them: it put a vacancy (neutral, and +2) or a proton at each O, or a hydride beside each metal atom, relaxed, undid that and relaxed again, and kept any form that was over 0.04 eV lower with no O–O or metal–metal bond. A wider search can still find lower ones. A sputtered or ALD film isn't made so, and its structure may differ.", "known_errors": "An initial-state shift can have the wrong sign beside a defect: in our first 450 or so defects, r²SCAN's hole added 0.4 to 1.0 eV at a hydroxyl, and took 0.3 to 1.0 eV from a metal with trapped electrons, 0.2 ± 0.1 from a hydride's metal and 0.1 ± 0.2 from an O beside a vacancy. Beside a charged defect that was alone, with no free carriers, the shifts would be roughly 0.2 eV higher for each positive charge and lower for each negative one, which can be 100% of them, and that isn't added. The few drawn atoms leave the zero of the shifts with a hole unsure by about 0.04 eV, or 8% of a shift of 0.5 eV. In five defects' cells, a cutoff of 600 eV or four k-points moved r²SCAN's shifts by at most 0.01 eV, or 2% of their mean size. Between gases, such shifts were within about 5% of those of PySCF with all electrons, though each metal had only two or three gases. No larger cell was tried, and no second code has repeated a film.", "lab_check": "Against hydroxyls' measured O 1s shifts in eight crystalline hydroxides and oxyhydroxides, r²SCAN's were 14% (0.16 eV) off on average, mostly too small, which passes our bar of 25%. LAK's and HSE06's were 12% off. In amorphous InGaZnO₄, ZnGa₂O₄ and ZnAl₂O₄, seven separations of O 1s from a metal's line, less the same in that metal's own oxide, were 92% (0.23 eV) off in r²SCAN, which misses that bar, though the sources themselves scatter by 0.1 to 0.3 eV. The shifts of metal–metal bonds in GaSe and InSe had the right sign and were 33% too small, but are too few for a test. No shift at a vacancy or a hydride was checked.", "series": "XPS shifts: single H atoms in oxygen vacancies in amorphous In–Ga oxide (In:Ga = 1:5)", "cell": {"name": "cell 7, site 80, from a later search", "atoms_with_no_defect": "In12 Ga60 O108", "side_Å": 12.94, "film's_density_g/cm³": 5.5}, "charge": "−1", "hydrogen_is": "H on metal", "metals_about_the_vacant_site_in_the_perfect_film": "Ga3", "atoms_within_4_Å_of_the_defect_or_described_below,_by_their_numbers_in_this_cell,_xyz_in_Å": "the vacant site: 1.80 0.90 -1.94; H 179: 0.00 0.00 0.00; Ga 23: 1.71 2.20 -2.70; Ga 69: 0.18 0.63 -1.56; In 3: 0.58 0.78 1.66; Ga 17: 3.40 -0.01 -0.76; O 135: 2.41 0.84 0.53; O 150: -0.98 2.09 -1.08; O 124: 4.03 -0.32 -2.50; O 131: -0.77 -0.72 -2.42; O 72: 1.17 -2.19 1.19; O 78: 3.63 2.79 -0.97; O 119: 3.33 2.72 -3.48; O 136: 1.27 3.67 -1.53; O 128: -2.83 0.14 -0.35; O 108: -0.70 -0.38 2.77; O 155: 0.63 2.25 -4.24; O 105: 1.76 -0.30 -4.66; Ga 24: 3.51 -0.46 -4.26; Ga 45: 2.26 3.30 0.24; O 134: 0.77 2.89 1.42; In 8: -2.48 -1.59 -1.53; Ga 27: 0.30 -3.53 0.25; Ga 60: -2.83 1.96 -0.93; O 171: 3.50 -1.76 -0.22; O 149: -1.41 -3.39 -0.52; O 132: 5.19 0.61 -0.39; In 5: 0.14 -2.25 3.08; Ga 21: 1.19 1.15 -5.72; Ga 41: -0.63 3.92 -1.46; O 111: 2.01 0.76 3.33; Ga 54: 4.64 3.64 -2.37; Ga 46: -3.83 -0.64 0.97", "about_this_form": ["Its H is bonded as at charge +1, and metals nearby trap the two further electrons. Except in Ga-rich films with no In, such forms nearly always lie over their site's form at +1 in HSE06, even with the Fermi level at the conduction edge."], "atoms": [{"line": "O 1s of atom 155", "is": "the most changed O within 4 Å", "neighbours_(and_how_many_O_each_metal_has)": "Ga at 1.88 Å (3 O), Ga at 1.92 Å (5 O), Ga at 1.93 Å (5 O)", "from_the_defect_Å": 2.91, "in_the_perfect_film": "Ga at 1.94 Å (4 O), Ga at 2.02 Å (5 O), Ga at 2.05 Å (5 O), Ga at 2.15 Å (6 O)", "moved_from_there_Å": 0.52, "initial-state_shift_in_r²SCAN_eV": -0.54, "of_which_the_change_from_the_perfect_film_eV": -0.81, "shift_with_the_hole_eV": {"r²SCAN": -0.65, "LAK": -0.68, "HSE06": -0.68}}, {"line": "Ga 2p of atom 69", "is": "a metal with a share of the trapped electrons", "neighbours": "O at 1.87 and 1.92 Å; H at 1.69 Å; nearest metal Ga at 2.47 Å", "from_the_defect_Å": 1.69, "in_the_perfect_film": "O at 1.81, 1.85, 1.87 and 1.94 Å; nearest metal Ga at 2.70 Å", "moved_from_there_Å": 0.84, "s_electrons_gained_in_r²SCAN": 0.14, "initial-state_shift_in_r²SCAN_eV": 0.13, "of_which_the_change_from_the_perfect_film_eV": 0.05, "shift_with_the_hole_eV": {"r²SCAN": -0.46, "LAK": -0.5, "HSE06": -0.48}}, {"line": "Ga 2p of atom 23", "is": "a metal with a share of the trapped electrons", "neighbours": "O at 1.88, 1.88 and 1.93 Å; nearest metal Ga at 2.47 Å", "from_the_defect_Å": 1.5, "in_the_perfect_film": "O at 1.83, 1.90, 1.95, 2.01 and 2.05 Å; nearest metal Ga at 2.70 Å", "moved_from_there_Å": 0.51, "s_electrons_gained_in_r²SCAN": 0.11, "initial-state_shift_in_r²SCAN_eV": -0.07, "of_which_the_change_from_the_perfect_film_eV": 0.08, "shift_with_the_hole_eV": {"r²SCAN": -0.51, "LAK": -0.54, "HSE06": -0.56}}], "other_atoms_within_4_Å": {"columns": "the atom (and its neighbours), its distance from the defect in Å, its initial-state shift in r²SCAN, and the change in that from the perfect film, in eV", "rows": ["In 3 (4 O and 1 H, was 4 O) 1.92 0.19 -0.02", "Ga 17 (4 O, was 5 O) 2.19 0.22 0.59", "O 135 (InGa2) 2.55 -0.24 0.35", "O 150 (Ga3) 2.55 -0.23 -0.10", "O 124 (Ga3) 2.61 0.44 0.63", "O 131 (InGa2) 2.64 0.01 -0.27", "O 72 (InGa2) 2.75 -0.51 0.20", "O 78 (Ga3) 2.81 -0.47 0.28", "O 119 (Ga3) 2.83 -0.12 0.10", "O 136 (Ga3) 2.85 -0.10 0.18", "O 128 (InGa2) 2.86 0.11 -0.04", "O 108 (In2Ga) 2.88 -0.21 -0.34", "O 105 (Ga3) 2.97 -0.23 -0.10", "Ga 24 (4 O) 3.19 0.04 0.15", "Ga 45 (5 O) 3.28 0.16 0.23", "O 134 (InGa2) 3.31 0.25 -0.04", "In 8 (6 O) 3.32 -0.21 -0.09", "Ga 27 (5 O) 3.55 -0.31 0.14", "Ga 60 (5 O) 3.57 -0.02 -0.02", "O 171 (InGa2) 3.59 -0.61 0.25", "O 149 (In3Ga) 3.71 0.18 -0.03", "O 132 (Ga3) 3.74 0.12 0.33", "In 5 (6 O) 3.82 -0.73 0.00", "Ga 21 (5 O) 3.84 -0.41 -0.34", "Ga 41 (5 O) 3.91 -0.28 0.00", "O 111 (InGa2) 3.96 -0.35 -0.01", "Ga 54 (5 O) 3.97 -0.04 0.05", "Ga 46 (4 O) 4.00 0.11 0.05"]}, "initial-state_shifts_in_r²SCAN_of_the_cell's_107_O": {"mean_change_from_the_perfect_film_of_the_17_within_4_Å_eV": 0.03, "greatest_eV": {"here": 1.14, "at_the_same_sites_in_the_perfect_film": 1.1}, "number_over_+0.8_eV": {"here": 3, "at_the_same_sites_in_the_perfect_film": 4}}, "rough_addition_to_the_shifts_beside_the_defect_if_it_were_alone,_with_no_background_or_free_carriers,_as_a_point_charge_in_the_film's_calculated_static_permittivity_eV": -0.22, "mean_seconds_for_one_hole_on_16_vCPUs,_with_the_last_two_starting_from_r²SCAN's_orbitals": {"the start in PBEsol": 281, "r²SCAN": 445, "LAK": 566, "HSE06": 3079}, "run_times": ["r²SCAN ground state, with core levels and field gradients, in VASP, 2 runs (180 atoms): 568 to 698 s each on 16 vCPUs (AMD EPYC, Intel Xeon).", "single points with a core hole in r²SCAN, then LAK, then HSE06, in VASP, 3 runs (180 atoms): 4,164 to 4,756 s each on 16 vCPUs (AMD EPYC).", "LAK ground state, with core levels and field gradients, in VASP (180 atoms): 1,260 s on 16 vCPUs (AMD EPYC).", "HSE06 ground state, with core levels and field gradients, in VASP (180 atoms): 3,370 s on 16 vCPUs (AMD EPYC)."]}